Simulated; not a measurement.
{"formula": "TiPd14In", "space_group": "P4/mmm", "property": "relaxed structure and formation energy", "method": {"name": "r²SCAN", "program": "dft", "known_error": "On alloys and other crystals with few anions or none in our tests, it missed measured formation enthalpies by 0.05 eV per atom and volumes by 1.5% on average. Its competing phases and elements may have used any of our builds. Put on one zero, their energies agreed within 0.13 meV per atom in nine of ten, but about one magnetic run in fifty ended in another state."}, "notes": ["A learned potential took the relaxation's first steps, and DFT finished it. No distortion of lower symmetry was looked for, except any that an order of spins or orbitals brings, so the crystal may be unstable against one.", "The hull is built from a list of measured and predicted phases of these elements, in the same method. Most of those were relaxed by a learned potential and then loosely by DFT, which in a few left the potential's cell as it was.", "In our tests the cohesive energies of 22 transition metals missed by 0.4 eV per atom on average, and a compound carries its elements' errors in proportion.", "The states at the Fermi level are averaged over about 0.1 eV.", "A label such as Pd1 counts that element's sites, in the structure's order.", "The formation energy is relative to ω-Ti (lower in r²SCAN than its usual form), fcc Pd (ferromagnetic in r²SCAN, unlike the real metal; the moments lower that metal by about 10 meV per Pd atom) and tetragonal In.", "Our list of phases has no other structure of this formula, so none was compared."], "values": {"formation_energy_eV_per_atom": -0.299, "energy_above_hull_meV_per_atom": 31, "cohesive_energy_eV_per_atom": 4.33, "band_gap_eV": 0.0, "states_at_fermi_level_per_eV_per_atom": 0.85, "unenhanced_sommerfeld_coefficient_mJ_per_K2_per_mol_of_atoms": 2.01, "density_g_per_cm3": 11.32, "volume_Å3_per_atom": 15.16, "magnetic_order": "none", "dimensions_of_bonding": 3, "is_polar": false, "nearest_neighbours_Å": {"Ti–Pd": 2.72, "Pd–Pd": 2.75, "Pd–In": 2.78}, "neighbours": {"Ti": "12 Pd (8 at 2.72 and 4 at 2.80 Å) [cuboctahedron]", "Pd1 and Pd3": "12 Pd at 2.76 to 2.80 Å [cuboctahedron]", "Pd2": "12 Pd (4 at 2.80 and 8 at 2.81 Å) [cuboctahedron]", "Pd4": "8 Pd at 2.75 Å, 2 Ti at 2.80 Å and 2 In at 2.80 Å [cuboctahedron]", "Pd5": "1 Ti at 2.72 Å, 10 Pd at 2.75 to 2.85 Å and 1 In at 2.78 Å [cuboctahedron]", "In": "12 Pd (8 at 2.78 and 4 at 2.80 Å) [cuboctahedron]"}, "shortest_distances_of_other_pairs_Å": {"Ti–In": 3.96}, "lowest_mixture_of_other_formulas": [{"formula": "TiPd8", "space_group": "I4/mmm", "share_of_atoms": 0.562, "formation_energy_eV_per_atom": -0.357, "structure_is_by_analogy": true}, {"formula": "Pd8In", "space_group": "I4/mmm", "share_of_atoms": 0.281, "formation_energy_eV_per_atom": -0.231, "structure_is_from": "Alexandria"}, {"formula": "Pd4In", "space_group": "I4/m", "share_of_atoms": 0.156, "formation_energy_eV_per_atom": -0.414, "structure_is_from": "our own calculations"}], "energy_above_that_mixture_meV_per_atom": 31}, "structure": {"cell": {"a": 5.598, "c": 7.739}, "sites": [["Ti", "1a", 0, 0, 0], ["Pd", "1b", 0, 0, 0.5], ["Pd", "1d", 0.5, 0.5, 0.5], ["Pd", "2e", 0, 0.5, 0.5], ["Pd", "2f", 0, 0.5, 0], ["Pd", "8r", 0.2455, 0.2455, 0.2466], ["In", "1c", 0.5, 0.5, 0]], "relaxed_in": "r²SCAN", "before_relaxation": {"source": "a calculated one from the Alexandria database", "space_group": "P4/mmm", "cell": {"a": 5.673, "c": 7.768}, "sites": [["Ti", "1a", 0, 0, 0], ["Pd", "1b", 0, 0, 0.5], ["Pd", "1d", 0.5, 0.5, 0.5], ["Pd", "2e", 0, 0.5, 0.5], ["Pd", "2f", 0, 0.5, 0], ["Pd", "8r", 0.2453, 0.2453, 0.2467], ["In", "1c", 0.5, 0.5, 0]]}}, "notes_on_the_results": {"notes": ["No lower state came from starting with parallel or opposed spins."]}, "run_times": {"relaxation_and_ground_state": ["The learned potential PET-MAD, first guess at the structure, which DFT may not use (16 atoms): 10 s on 4 vCPUs (AMD EPYC).", "r²SCAN single point, 20 runs (16 atoms): from 19 s (150 k-points, light settings) to 69 s (150 k-points, spin-polarised, light settings) on 4 vCPUs (Intel Xeon), summing to 13 min.", "r²SCAN single point, 4 runs (16 atoms): from 15 s to 30 s (both of those: 150 k-points, spin-polarised, light settings) on 16 vCPUs, summing to 86 s.", "r²SCAN relaxation, 2 runs (16 atoms, 5 steps): 14 s (150 k-points) and 61 s (864 k-points) on 16 vCPUs (Intel Xeon).", "r²SCAN single point with band energies (16 atoms, 245 k-points, bands at 100 k-points): 13 s on 16 vCPUs (AMD EPYC).", "Together these used 1.7 vCPU-hours."]}}